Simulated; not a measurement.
{"fragment": "AlH(CH3)2", "formula": "AlC2H7", "covered_by": "O*, 18 in the cell, or 16.7 a nm²", "face": "RuAl(100)", "about": "Part of a network of reactions for the thermal atomic layer deposition of RuAl on itself. The slab was cut from the crystal at rev-vdW-DF2's lattice (a = 2.993 Å), and is 8.8 Å thick, with its lowest 57% of atoms held and Al outermost. In rev-vdW-DF2 it had the lowest surface energy of 8 endings of 5 low-index faces that aren't polar, each in its smallest cell, at chemical potentials midway between those of the film's equilibria with its two neighbouring solids. In rev-vdW-DF2's tests of this slab with Cl, CO and an adatom, a finer k-mesh than the energies' moved an energy of adsorption by up to 0.02 eV (0.9%), a wider cell (where the site was the same) by 0.02 eV (0.9%), and more held layers by 0.02 eV (1.2%), where the percentages are of those energies' mean size.", "method": "Plane-wave PAW DFT in our DFT code. rev-vdW-DF2 made the structures and vibrations, from starts that learned potentials proposed, and r²SCAN+rVV10, optB88-vdW and RPBE are single points on those structures. optB88-vdW is close kin to rev-vdW-DF2, so their agreement shows little. RPBE has no dispersion, so it binds large fragments too weakly, to the slab and to each other. A star marks what is adsorbed. Energies are electronic, with no zero-point energy unless they say so. PET-MAD ran with D3 dispersion. The slab is Al48Ru36, with its lowest 48 atoms held, in a cell of 1.07 nm² by 27.5 Å, with a dipole correction. Its k-mesh is 2×2 shifted for structures and 3×3 for energies, which are extrapolated from a Gaussian smearing of 0.2 eV. Each energy had a search for lower electronic states. rev-vdW-DF2's also tested for a magnet, and the other methods have spin only where it found one. In a bond or a structure the slab's atoms are marked (s) and the layer's (l), and z is from the slab's highest atom under the layer alone. Atoms count as bonded within 1.22 times the sum of their covalent radii plus 0.1 Å, and hollows of different stacking aren't told apart. Wavenumbers are with the slab held still, so by the reduced mass the stretch of a bond to one of its atoms is too low, by up to about half where that atom is much the lighter. The layer is held still too, so the stretch of a heavy atom's bond to one of its light atoms can be several times too low. The layer's copies are spectators, and whatever the equation names is added to them. Every structure has that same count, which stay whole on the slab but are arranged anew, and its energy is taken against the layer alone, as its own search arranged it, which needn't be the lowest way. What is added can squeeze the spectators into the rest of a small cell, which can cost more than on a wide face at this coverage. Only a metal atom that is added, bare or in a complex, may bond to spectators, and not if one of its ligands is their like. Any other bond to one counts as another species, and so as another step. Whether such a layer would form, or last at a process's temperature, isn't tested here.", "the_layer_alone_in_rev-vdW-DF2": {"copies_by_their_bonds": {"O to 2 Al and 2 Ru": 6, "O to 2 Al": 6, "O to 3 Al and 1 Ru": 6}, "copies_under_a_slab_atom": 6, "it_rebuilds_the_face": "It moves atoms of the slab by up to about 1.1 Å."}, "known_errors": ["Against 9 binding energies of H, O and small molecules on Ru, Rh and Ir, derived from measurements, the mean absolute error was 0.33 eV (29% of the mean size) in rev-vdW-DF2, 0.49 (43%) in r²SCAN+rVV10, 0.33 (29%) in optB88-vdW and 0.29 (25%) in RPBE. In rev-vdW-DF2, all of them were too strong. RPBE's error is mostly that of NH₃ and two alkanes, which it binds too weakly or not at all. In rev-vdW-DF2, 7 differences between them of over 0.2 eV (0.61 on average) were 25% off, and 100% had the right sign. So rev-vdW-DF2 missed our pass mark (0.2 eV and 25%, with differences under 50% off and 85% right in sign). Trends between faces are barely tested. No measured case had a halogen, a precursor or a large ligand, or was on Mo or a compound.", "In all 26 whole reactions that were checked against tabulated enthalpies (of metal halides, carbonyls and RuO₄), all four methods put the way from the gaseous precursor to the film too far uphill, by a mean 1.6 to 1.9 eV a molecule (47% to 57% of the mean size). Their spread doesn't show this error, and how it's shared among the steps is unknown.", "That check is of clean faces. Among spectators only two values were checked, water's binding among O on Ru and CO's barrier to burning among O on Rh (with 0.44 of a layer, against the measured 0.5), and the mean absolute error was 0.18 eV (20% of the mean size) in rev-vdW-DF2, 0.33 (37%) in r²SCAN+rVV10, 0.18 (21%) in optB88-vdW and 0.27 (30%) in RPBE. These are too few for a pass.", "A lower arrangement may exist. A fragment that is no step's reactant has seldom had such a start.", "Of 161 random states and tops on covered faces, a search twice as long from another seed found one lower by over 0.1 eV for 29 (18%), by 1.12 eV at most, and only a higher one for 25. It found one for 1 of the 2 that had none.", "In 14 random cases with no spin in the narrower cells, VASP's r²SCAN+rVV10 gave the saddles' heights over their two ends within 0.008 eV of this program's on average (1.0% of their mean size), and 0.04 eV at worst."], "search": "The learned potential PET-MAD relaxed 112 starts, and then 64 changes to the lowest. The starts brought the free molecule down onto the layer or into a hole in it, or took its poses from the clean face, so a lower form may lie behind a barrier. Some were set aside, as two spectators came within bonding distance (42 starts); one of the slab's atoms left its site (26 starts); it broke up (4 starts); it bonded to a spectator (2 starts). Another learned potential relaxed the lowest again. DFT relaxed 2 of the proposed structures.", "reaction": "AlH(CH3)2(g) → AlH(CH3)2*", "its_energy_eV": {"covered": {"rev-vdW-DF2": -2.05, "r²SCAN+rVV10": -2.31, "optB88-vdW": -2.19, "RPBE": -1.19, "range": "1.12 eV, 58% of their mean size (0.26 eV without RPBE)", "signs": "agree"}, "clean": {"rev-vdW-DF2": -1.99, "r²SCAN+rVV10": -2.23, "optB88-vdW": -1.97, "RPBE": -1.28}}, "rise_from_the_clean_face_eV": {"rev-vdW-DF2": -0.06, "r²SCAN+rVV10": -0.07, "optB88-vdW": -0.22, "RPBE": 0.09, "range": "0.31 eV, 282% of their mean size (0.16 eV without RPBE)", "signs": "differ, but only by RPBE's"}, "in_rev-vdW-DF2": {"bonded": "Al to 1 Al; C to 1 Al; Al to a spectator's O", "bonded_on_the_clean_face": "Al to 4 Al and 1 Ru; C to 1 Al; H to 1 Al", "bonds_to_the_slab_Å": {"Al1–Al(s)": [2.76], "C2–Al(s)": [2.05]}, "own_bonds_Å": {"Al1–C2": 2.33, "Al1–C6": 1.95, "Al1–H10": 1.59}, "bader_charge_e": 0.11, "bader_charges_e": {"Al1": 2.32, "C2": -0.8, "C6": -0.74}, "work_function_eV": {"the_layer_alone": 6.18, "with_it": 5.78}, "to_the_nearest_spectators_Å": ["Al1–O(l) 1.81", "C2–O(l) 2.82", "H5–O(l) 3.26"], "structure_Å": "Al1 0.00 0.00 2.79; C2 2.01 -1.12 2.40; H3 1.97 -0.45 3.30; H4 3.07 -0.93 2.11; H5 1.97 -2.15 2.78; C6 0.21 1.77 3.59; H7 0.23 1.74 4.69; H8 1.13 2.27 3.24; H9 -0.64 2.42 3.31; H10 -0.76 -1.23 3.46; Al(s) 1.19 -1.03 0.53; O(l) -0.20 0.07 0.99; O(l) 2.11 -2.52 -0.04; O(l) 1.59 -4.82 0.97"}, "doubts": ["Some of these results are doubtful; see the notes after them."], "notes_on_the_results": {"doubts": ["AlH(CH3)2*, with the layer, moves an atom of the slab by about 1.45 Å, so it doesn't simply lie on the face as that was cut.", "In rev-vdW-DF2 1 of 2 starts of AlH(CH3)2* didn't stay as they were. The lowest of those moved an atom of the surface by 1.8 Å, 3.22 eV below the given state, which may be short-lived.", "On PET-MAD 31 of 112 starts of AlH(CH3)2* broke up, so it may split where it reaches the slab, as most of those starts put it in a ready hole in the layer. Its state is only the lowest that stayed whole."]}, "run_times": ["a search for a fragment's layers with the learned potential PET-MAD (109 atoms): 3,048 s on 16 vCPUs (AMD EPYC).", "anneals by molecular dynamics, and relaxations with a learned potential, and not DFT (102 atoms): 70 s on one shared H100.", "relaxations with a learned potential, and not DFT, 2 runs (102 to 112 atoms): 1 s each on one shared H100.", "rev-vdW-DF2 relaxation of a slab in our DFT code, 4 runs (102 to 112 atoms): 47 to 1,251 s each on 16 vCPUs (AMD EPYC, Intel Xeon).", "rev-vdW-DF2 single point on a slab in our DFT code, with a search for lower electronic states, 4 runs (102 to 112 atoms): 36 to 845 s each on 16 vCPUs (AMD EPYC, Intel Xeon).", "a search for a fragment's poses with the learned potential PET-MAD (94 atoms): 849 s on 16 vCPUs (AMD EPYC).", "a search for a fragment's poses among spectators with the learned potential PET-MAD (112 atoms): 2,303 s on 16 vCPUs (Intel Xeon).", "r²SCAN+rVV10 single point on a slab in our DFT code, with a search for lower electronic states, 2 runs (102 to 112 atoms): 212 to 321 s each on 16 vCPUs (AMD EPYC, Intel Xeon).", "optB88-vdW single point on a slab in our DFT code, with a search for lower electronic states, 2 runs (102 to 112 atoms): 43 to 59 s each on 16 vCPUs (AMD EPYC).", "RPBE single point on a slab in our DFT code, with a search for lower electronic states, 2 runs (102 to 112 atoms): 48 to 57 s each on 16 vCPUs (AMD EPYC).", "rev-vdW-DF2 relaxation with a molecule's height held in our DFT code, with the learned potential PET-MAD choosing the steps (112 atoms): 1,295 s on 16 vCPUs (Intel Xeon).", "rev-vdW-DF2 force constants of an adsorbate by finite differences in our DFT code, 2 runs (112 atoms): 463 to 516 s each on 16 vCPUs (AMD EPYC)."]}